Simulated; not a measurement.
{"formula": "C8H15N3O2S", "space_group": "P-1", "property": "orbital make-up of the electronic states", "method": {"name": "r²SCAN+rVV10, with Löwdin's projections of the states", "program": "our DFT code", "known_error": "In our tests on 61 crystals, our DFT code and VASP agreed within 0.05 eV on a centre and 1 point on a share nine times in ten, but another choice of orbitals often changes a share by 10 to 60% of itself, and typically moves a centre by 0.1 eV, or by 0.3 for an early metal's d and 0.7 for a metal's p."}, "notes": ["Our DFT code projects the states on free atoms' orbitals, made orthogonal by Löwdin's method, and our own script averages over energy, so counts and shares are approximate.", "A shell's centre is the mean energy of the middle 80% of its filled states, over all its element's atoms, and its marks are the means around their 10% and 90% points. Its count includes its share of the bonds, so a formally empty shell has one too.", "Energies are from the valence-band top, and states are counted down to −12 eV. A shell may have gaps between its marks, so its centre is a mean and needn't be a level. Weight in a distant band can pull a mark far out, and the centre too.", "The shares of the highest filled and the lowest empty state are means over any states that are degenerate with them. Those within 0.3 eV can differ, since a flatter band nearby can outweigh that state.", "The rest of the states lies in shells that aren't named, such as most elements' outer s, or in no orbital, as between the atoms.", "The remaining notes are on the crystal's structure and ground state.", "In a crystal of molecules, the gap in r²SCAN+rVV10 was typically 35 to 45% narrower than by G₀W₀ in our tests."], "caution": "Some of these results are doubtful; see the notes after them.", "structure": {"cell": {"a": 8.326, "b": 8.696, "c": 8.845, "alpha": 99.28, "beta": 117.36, "gamma": 108.91}, "sites": [["C", "2i", 0.0772, 0.0384, 0.2795], ["C", "2i", 0.0969, 0.3748, 0.6439], ["C", "2i", 0.1393, 0.0278, 0.8808], ["C", "2i", 0.2159, 0.7779, 0.858], ["C", "2i", 0.2807, 0.5222, 0.8194], ["C", "2i", 0.3463, 0.0087, 0.7584], ["C", "2i", 0.4084, 0.7545, 0.7215], ["C", "2i", 0.4283, 0.9135, 0.7018], ["H", "2i", 0.0413, 0.6186, 0.3807], ["H", "2i", 0.0829, 0.037, 0.405], ["H", "2i", 0.0864, 0.2494, 0.6546], ["H", "2i", 0.1087, 0.3825, 0.5271], ["H", "2i", 0.1401, 0.9543, 0.2495], ["H", "2i", 0.145, 0.0105, 1.0018], ["H", "2i", 0.1716, 0.1715, 0.3018], ["H", "2i", 0.2302, 0.1652, 0.9142], ["H", "2i", 0.2652, 0.52, 0.9346], ["H", "2i", 0.2616, 0.5652, 0.2356], ["H", "2i", 0.4197, 0.5149, 0.8501], ["H", "2i", 0.4449, 0.6495, 0.4603], ["H", "2i", 0.4514, 0.5103, 0.3111], ["H", "2i", 0.4974, 0.7144, 0.3055], ["H", "2i", 0.5115, 0.9662, 0.6428], ["O", "2i", 0.3581, 0.1525, 0.7461], ["O", "2i", 0.4737, 0.6603, 0.6676], ["N", "2i", 0.2395, 0.9337, 0.8358], ["N", "2i", 0.3062, 0.6938, 0.8061], ["N", "2i", 0.4139, 0.6114, 0.3279], ["S", "2i", 0.0823, 0.6927, 0.9468]], "relaxed_in": "r²SCAN+rVV10", "starting_structure": "a measured one from the Crystallography Open Database"}, "values": {"filled_shells": {"C 2p": {"electrons_per_atom": 2.7, "centre_eV": -5.51, "lower_mark_eV": -9.7, "upper_mark_eV": -2.4}, "H 1s": {"electrons_per_atom": 0.6, "centre_eV": -6.1, "lower_mark_eV": -10.3, "upper_mark_eV": -3.4}, "O 2p": {"electrons_per_atom": 4.7, "centre_eV": -3.55, "lower_mark_eV": -7.6, "upper_mark_eV": -1.1}, "N 2p": {"electrons_per_atom": 3.7, "centre_eV": -7.02, "lower_mark_eV": -10.9, "upper_mark_eV": -1.7}, "S 3p": {"electrons_per_atom": 4.4, "centre_eV": -1.36, "lower_mark_eV": -5.0, "upper_mark_eV": 0.0}}, "shares_within_0.3_eV_of_the_valence_band_top_percent": {"S 3p": 57, "C 2p": 23, "O 2p": 11, "N 2p": 6, "H 1s": 1, "the rest": 2}, "shares_within_0.3_eV_of_the_conduction_band_bottom_percent": {"C 2p": 55, "N 2p": 17, "S 3p": 13, "H 1s": 4, "O 2p": 2, "the rest": 8}, "shares_of_the_highest_filled_state_percent": {"S 3p": 69, "C 2p": 14, "O 2p": 10, "N 2p": 4, "the rest": 2}, "shares_of_the_lowest_empty_state_percent": {"C 2p": 56, "N 2p": 17, "S 3p": 10, "H 1s": 5, "O 2p": 2, "the rest": 10}}, "ground_state": {"method": "r²SCAN+rVV10", "program": "our DFT code", "energy_above_hull_meV_per_atom": 114, "magnetic_order": "none"}, "notes_on_the_results": {"notes": ["What a shell has below the lowest energy that is counted, as in the 2s bands of N, O and F, is left out, so its count can be short. That limit may run through a band here, so the marks and centres of H 1s and N 2p may depend on it.", "The remaining notes are on the crystal's structure and ground state.", "Its volume ends 6% smaller than in the measured structure from which it began. The calculation leaves out thermal and zero-point expansion."]}, "run_times": {"this_property": ["Our DFT code, r²SCAN+rVV10 single point with density of states (58 atoms, 4×4×4 k-mesh, 576-point k-mesh for the density of states): 2.6 min on 16 vCPUs (AMD EPYC)."]}}